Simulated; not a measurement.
{"title": "On α-AlF₃(11-20), one Al atom takes 2 acac in exchange for the surface's halide", "sort": "ligand exchange", "process": "A model of a step in thermal atomic layer etching. Materials and reagents are varied systematically, so this pair needn't be a known or workable etch.", "surface": "α-AlF₃(11-20). The reacting atom is one of the top Al atoms, chosen for its low coordination. It starts with 5 F as neighbours, of which 1 F is terminal.", "notation": "Each energy is that of its equation's right side less the left, so it's negative where energy is released. What isn't in square brackets is a gas. acac is acetylacetonate.", "series": [{"series": "On fluorides and fluorinated surfaces, a metal atom takes 2 acac in exchange for the surface's halide", "what_changes": "the surface", "here": "α-AlF₃(11-20)"}, {"series": "On surfaces of AlF₃, a metal atom takes 2 acac in exchange for the surface's halide", "what_changes": "the face or the site", "here": "α-AlF₃(11-20)"}, {"series": "On α-AlF₃(11-20), one Al atom takes 2 of an anionic ligand in exchange for the surface's halide", "what_changes": "the ligand", "here": "acac"}, {"series": "On α-AlF₃(11-20), one Al atom takes one acac after another", "what_changes": "their number", "here": 2}], "method": {"slab": "The slab was cut from the crystal, at r²SCAN+rVV10's lattice, as a stoichiometric and nonpolar one whose ending the learned potential PET-MAD chose. Both its sides were relaxed in r²SCAN+rVV10 before its lowest atoms were held. For this record DFT relaxed all but the 20 held atoms of the slab's 128 (Al₃₂F₉₆), in a periodic cell of 11.85 by 12.49 Å at 69° (1.39 nm²) that is 30 Å high.", "dft": "Plane-wave PAW DFT in our DFT code, with a cutoff of 570 eV (around which the plane waves fade out), the Γ point alone, Gaussian smearing of 0.02 eV and a dipole correction. Each gas is one molecule in a box, at the same cutoff. Structures were converged on r²SCAN+rVV10's own forces, to 0.03 eV/Å unless a doubt says otherwise, by our optimiser, in which a learned potential only chooses the next point. Each energy is then a single point with a search for lower electronic states, magnetic ones included. The values in HSE06-D3(BJ), rev-vdW-DF2, RPBE and ωB97M-V are such single points on r²SCAN+rVV10's structures, and not those methods' own minima or saddles. RPBE has no dispersion term, so can put a state that dispersion binds, as it does a large adsorbed molecule, far too high.", "search": "Each changed surface was searched with the potential PET-MAD-S 1.6, learned from r²SCAN without spin, with D3(BJ) added, in 144 to 480 relaxations from random starts, short hot dynamics, ligands placed anew and hops of anions. Only forms in which every ligand is whole and bonded to the reacting atom, and no other metal atom has moved by over 1.6 Å, were counted. Those counts include a deeper search, from new starts and with more moves of anions, for the surface with 2 acac on its Al atom and 2 F fewer and the surface without its Al atom and 3 F. The vacancy was also searched without the limit on moves. Molecules' shapes and spins were searched with the learned potential OrbMol-v2. DFT relaxed the lowest one or few of each, and its own lowest is given. A lower form may exist.", "crystal": "The bulk crystal is AlF₃ in the space group R-3c, relaxed in r²SCAN+rVV10, with a 5×5×5 mesh of k-points."}, "known_errors": ["This sort missed our check against the temperatures at which chlorosilanes and TiCl₄ begin to etch fluoride powders, which tests only an order. Over 17 cases, the energy of an atom's whole removal from one flat face in r²SCAN+rVV10 put 28 of 38 like pairs (74%) in the measured order, where the mark was 75% and chance gives 50%. Those cases rest on seven slabs, and no other ligand or sort of surface was tested.", "A search with twice the effort and another seed led DFT to a form of one of the changed surfaces over 0.1 eV lower in 11 of 46 repeated cases (by up to 1.33 eV). Those repeats were made without any deeper search. On halides, slabs with 1.5 to 2.1 times the atoms changed 12 cases' energies by 0.076 eV on average (2.1% of their mean size), and by at most 0.22. VASP, on the same structures and where it found the same total moments, changed 26 cases' energies by 0.035 eV on average (1.3% of their mean size), and by at most 0.18. A finer k-mesh changed 24 cases' energies by 0.007 eV on average (0.2% of their mean size), and by at most 0.08.", "With two or more ligands on the atom, one search alone can miss a far lower form. ", "Molecules and crystals passed our check of the changes between like cases, against measured or tabulated enthalpies, which include the vibrations that these energies lack. r²SCAN+rVV10's mean errors, with their shares of the enthalpies' mean size, were 0.17 eV (5%) for 19 sublimations of halides, 0.10 eV (9%) for 13 gaseous dimers and adducts, 0.31 eV (33%) for 9 gas reactions that each exchange two to four F for Cl (half of it from InF₃ alone) and 0.33 eV (35%) for 4 reactions that form gaseous acetylacetonates. In the first two groups its values mostly lie above the enthalpies. On r²SCAN+rVV10's structures the four shares were 4, 8, 50 and 52% in HSE06-D3(BJ); 11, 10, 39 and 46% in rev-vdW-DF2; 43, 42, 41 and 53% in RPBE; 4, 5, 35 and 24% in ωB97M-V.", "Energies are electronic ones, extrapolated to no smearing, with no zero-point, thermal or entropy terms and no spin–orbit coupling. They hold for this slab and coverage, and the slab's size wasn't varied for this case.", "These are differences between minima. No barrier was calculated, nor any decomposition of the ligands, and each gas is the one written molecule, though some would condense or form larger ones."], "values": [{"quantity": "energy to take up the last ligand from its acid", "definition": "[the surface with 1 acac on its Al atom and 1 F fewer] + Hacac → [the surface with 2 acac on its Al atom and 2 F fewer] + HF", "eV": {"r²SCAN+rVV10": -0.37, "HSE06-D3(BJ)": -0.34, "rev-vdW-DF2": -0.2, "RPBE": 0.87, "ωB97M-V": -0.47}, "agreement": "The 4 methods with dispersion agree on the sign, and span 0.27 eV, or 73% of r²SCAN+rVV10's value. RPBE, without dispersion, has the opposite sign to r²SCAN+rVV10."}, {"quantity": "energy for the atom to leave with its ligands", "definition": "[the surface with 2 acac on its Al atom and 2 F fewer] → [the surface without its Al atom and 3 F] + AlF(acac)₂", "eV": {"r²SCAN+rVV10": 5.05, "HSE06-D3(BJ)": 4.67, "rev-vdW-DF2": 4.16, "RPBE": 1.47, "ωB97M-V": 4.93}, "agreement": "The 4 methods with dispersion agree on the sign, and span 0.89 eV, or 18% of r²SCAN+rVV10's value. RPBE, without dispersion, has the same sign as r²SCAN+rVV10."}, {"quantity": "energy for the atom to leave as its plain halide", "definition": "[the starting surface] → [the surface without its Al atom and 3 F] + AlF₃", "eV": {"r²SCAN+rVV10": 4.28, "HSE06-D3(BJ)": 3.91, "rev-vdW-DF2": 3.52, "RPBE": 2.24, "ωB97M-V": 4.06}, "agreement": "The 4 methods with dispersion agree on the sign, and span 0.76 eV, or 18% of r²SCAN+rVV10's value. RPBE, without dispersion, has the same sign as r²SCAN+rVV10."}, {"quantity": "energy of the whole removal from this site", "definition": "[the starting surface] + 2 Hacac → [the surface without its Al atom and 3 F] + AlF(acac)₂ + 2 HF", "eV": {"r²SCAN+rVV10": 3.17, "HSE06-D3(BJ)": 2.81, "rev-vdW-DF2": 2.66, "RPBE": 1.72, "ωB97M-V": 2.88}, "agreement": "The 4 methods with dispersion agree on the sign, and span 0.51 eV, or 16% of r²SCAN+rVV10's value. RPBE, without dispersion, has the same sign as r²SCAN+rVV10."}, {"quantity": "energy of the vacancy's healing", "definition": "[the surface without its Al atom and 3 F] → [the surface without its Al atom and 3 F, with its other metal atoms free to change sites]", "eV": {"HSE06-D3(BJ)": -0.85, "rev-vdW-DF2": -0.84, "RPBE": -0.67, "ωB97M-V": -0.92}}, {"quantity": "energy of the whole removal from the bulk crystal", "definition": "[one Al atom's share of the bulk crystal] + 2 Hacac → AlF(acac)₂ + 2 HF", "eV": {"r²SCAN+rVV10": 2.32, "HSE06-D3(BJ)": 2.04, "rev-vdW-DF2": 1.96, "RPBE": 1.3, "ωB97M-V": 2.07}, "agreement": "The 4 methods with dispersion agree on the sign, and span 0.36 eV, or 16% of r²SCAN+rVV10's value. RPBE, without dispersion, has the same sign as r²SCAN+rVV10."}, {"quantity": "energy to take up the last ligand from another reagent", "definition": "[the surface with 1 acac on its Al atom and 1 F fewer] + Sn(acac)₂ → [the surface with 2 acac on its Al atom and 2 F fewer] + SnF(acac)", "eV": {"r²SCAN+rVV10": -0.6, "HSE06-D3(BJ)": -0.57, "rev-vdW-DF2": -0.46, "RPBE": 0.3, "ωB97M-V": -0.62}, "agreement": "The 4 methods with dispersion agree on the sign, and span 0.16 eV, or 27% of r²SCAN+rVV10's value. RPBE, without dispersion, has the opposite sign to r²SCAN+rVV10."}, {"quantity": "energy of the whole removal from this site by that reagent", "definition": "[the starting surface] + 2 Sn(acac)₂ → [the surface without its Al atom and 3 F] + AlF(acac)₂ + 2 SnF(acac)", "eV": {"r²SCAN+rVV10": 2.71, "HSE06-D3(BJ)": 2.35, "rev-vdW-DF2": 2.13, "RPBE": 0.59, "ωB97M-V": 2.58}, "agreement": "The 4 methods with dispersion agree on the sign, and span 0.58 eV, or 21% of r²SCAN+rVV10's value. RPBE, without dispersion, has the same sign as r²SCAN+rVV10."}], "notes": ["In the search for the surface with 2 acac on its Al atom and 2 F fewer, the learned potential met a form 0.87 eV below its own lowest, in which a ligand was no longer bonded to the reacting atom, and which DFT didn't calculate. That form was passed over, so the state may be metastable.", "The energies of leaving and removal are to the vacancy at the atom's own site. Adding the energy of healing gives them once its neighbours have moved."], "states": {"about": "All of these are r²SCAN+rVV10's, unless a key names another method. An atom's number is its place in the cell, and a bonded neighbour is any atom within about 1.3 times the sum of the covalent radii. A slab's gap and edges are those of the whole thin slab at its k-points, surface states and underside included, so they aren't the material's own. Where a molecule has no bound empty level, its LUMO is a state of its box. The dipole is the whole cell's, and is positive where its positive end is on top. Numbers differ from state to state. Positions are those of the reacting atom, its ligands and their bonded neighbours, or of the atoms around a vacancy, with the vacuum along +z.", "each": [{"state": "the starting surface", "formula": "Al₃₂F₉₆", "bonded_neighbours_Å": {"Al32": "F117 1.64, F90 1.76, F87 1.79, F86 1.81, F102 1.83"}, "bonds_that_tie_it_to_the_surface_Å": {"Al32": [1.76, 1.79, 1.81, 1.83]}, "bader_charges_e": {"Al32": 2.65}, "gap_eV": {"r²SCAN+rVV10": 7.12, "HSE06-D3(BJ)": 8.54}, "band_edges_from_the_vacuum_eV": {"r²SCAN+rVV10": {"highest_filled": -10.54, "lowest_empty": -3.43}, "HSE06-D3(BJ)": {"highest_filled": -11.74, "lowest_empty": -3.2}}, "dipole_e_Å": 0.0, "positions_Å": "Al32 2.21 5.83 14.37; F86 1.20 7.26 14.83; F87 0.74 5.15 13.60; F90 2.78 6.72 12.96; F102 3.07 4.34 13.75; F117 3.17 5.92 15.69"}, {"state": "the surface with 1 acac on its Al atom and 1 F fewer", "formula": "Al₃₂C₅H₇O₂F₉₅", "other_starts_relaxed_by_dft_lie_higher_by_eV": [0.0], "bonded_neighbours_Å": {"Al32": "O128 1.80, O134 1.81, F87 1.84, F86 1.85, F90 1.85, F102 1.86"}, "bonds_that_tie_it_to_the_surface_Å": {"Al32": [1.84, 1.85, 1.85, 1.86]}, "ligands'_bonds_to_metal_atoms_Å": ["acac: O128–Al32 1.80, O134–Al32 1.81"], "rise_from_its_starting_place_Å": 0.19, "bader_charges_e": {"Al32": 2.64, "O128": -1.35, "O134": -1.36, "sum over the ligands": -0.81}, "gap_eV": {"r²SCAN+rVV10": 3.87, "HSE06-D3(BJ)": 4.71}, "dipole_e_Å": 0.98}, {"state": "the surface with 2 acac on its Al atom and 2 F fewer", "formula": "Al₃₂C₁₀H₁₄O₄F₉₄", "other_starts_relaxed_by_dft_lie_higher_by_eV": [0.31, 0.33], "bonded_neighbours_Å": {"Al32": "O133 1.79, O141 1.81, F102 1.82, F90 1.85, F87 1.85, F86 1.86"}, "bonds_that_tie_it_to_the_surface_Å": {"Al32": [1.82, 1.85, 1.85, 1.86]}, "ligands'_bonds_to_metal_atoms_Å": ["acac: O127–Al24 1.80, O133–Al32 1.79", "acac: O141–Al32 1.81, O147–Al24 1.79"], "rise_from_its_starting_place_Å": 0.16, "bader_charges_e": {"Al32": 2.66, "O127": -1.37, "O133": -1.38, "O141": -1.37, "O147": -1.38, "sum over the ligands": -1.67}, "gap_eV": {"r²SCAN+rVV10": 3.34, "HSE06-D3(BJ)": 4.16}, "band_edges_from_the_vacuum_eV": {"r²SCAN+rVV10": {"highest_filled": -6.03, "lowest_empty": -2.68}, "HSE06-D3(BJ)": {"highest_filled": -6.48, "lowest_empty": -2.32}}, "dipole_e_Å": 1.72, "positions_Å": "Al24 3.94 2.90 14.52; Al32 2.19 5.78 14.53; F86 1.21 7.31 14.90; F87 0.74 5.26 13.48; F90 2.76 6.68 13.01; F102 3.06 4.34 13.84; O127 2.53 2.27 15.46; C128 2.20 2.11 16.70; C129 2.47 0.76 17.27; C130 1.59 3.09 17.47; C131 1.20 4.36 17.01; C132 0.35 5.24 17.87; O133 1.50 4.80 15.87; H134 1.87 0.01 16.75; H135 2.24 0.70 18.33; H136 3.51 0.49 17.10; H137 1.29 2.81 18.47; H138 0.34 4.92 18.91; H139 -0.67 5.18 17.48; H140 0.67 6.27 17.79; O141 3.59 6.41 15.47; C142 3.92 6.56 16.70; C143 3.67 7.92 17.28; C144 4.54 5.58 17.47; C145 4.92 4.31 17.01; C146 5.77 3.43 17.87; O147 4.63 3.88 15.86; H148 2.64 8.21 17.09; H149 4.31 8.66 16.78; H150 3.87 7.96 18.35; H151 4.83 5.85 18.47; H152 6.80 3.52 17.51; H153 5.48 2.39 17.75; H154 5.74 3.72 18.92"}, {"state": "Hacac", "formula": "C₅H₈O₂", "bonded_neighbours_Å": {"H1": "O8 1.03"}, "bader_charges_e": {"H1": 0.65, "O8": -1.2}}, {"state": "HF", "formula": "HF", "bonded_neighbours_Å": {"H1": "F2 0.92"}, "bader_charges_e": {"H1": 0.72, "F2": -0.72}}, {"state": "the surface without its Al atom and 3 F", "formula": "Al₃₁F₉₃", "other_starts_relaxed_by_dft_lie_higher_by_eV": [0.06, 0.1, 0.26, 0.53], "bonded_neighbours_Å": {"F113": "Al21 1.68", "F85": "Al16 1.67", "Al21": "F113 1.68, F88 1.82, F90 1.83, F87 1.83, F101 1.85, F89 1.87", "Al30": "F112 1.61, F73 1.71, F83 1.71, F108 1.75", "Al24": "F116 1.61, F106 1.71, F98 1.71, F104 1.71"}, "gap_eV": {"r²SCAN+rVV10": 6.67, "HSE06-D3(BJ)": 8.06}, "dipole_e_Å": 0.44, "positions_Å": "Al21 15.94 7.26 12.10; Al24 15.96 2.72 14.42; Al30 12.26 8.63 14.19; F85 12.39 5.20 13.55; F113 14.55 6.82 12.94"}, {"state": "AlF(acac)₂", "formula": "AlC₁₀H₁₄O₄F", "bonded_neighbours_Å": {"Al1": "F2 1.67, O23 1.83, O9 1.83, O17 1.88, O3 1.88"}, "bader_charges_e": {"Al1": 2.61, "F2": -0.88, "O3": -1.32, "O9": -1.35, "O17": -1.32, "O23": -1.35}, "homo_lumo_gap_eV": {"r²SCAN+rVV10": 3.81, "HSE06-D3(BJ)": 4.65}, "positions_Å": "Al1 11.21 10.45 8.78; F2 11.74 11.14 7.36; O3 9.68 9.68 7.99; C4 8.47 10.03 8.08; C5 7.51 9.33 7.17; C6 8.01 11.00 8.98; C7 8.88 11.64 9.86; C8 8.38 12.64 10.85; O9 10.15 11.43 9.89; H10 7.80 9.52 6.14; H11 7.59 8.25 7.33; H12 6.48 9.64 7.32; H13 6.96 11.24 9.02; H14 7.30 12.78 10.79; H15 8.65 12.31 11.86; H16 8.88 13.59 10.69; O17 12.66 11.11 9.79; C18 13.66 10.50 10.25; C19 14.74 11.35 10.85; C20 13.79 9.10 10.23; C21 12.79 8.29 9.71; C22 12.91 6.80 9.73; O23 11.71 8.74 9.18; H24 15.56 10.76 11.25; H25 14.31 11.97 11.64; H26 15.12 12.03 10.08; H27 14.67 8.64 10.65; H28 12.85 6.42 8.71; H29 12.06 6.38 10.28; H30 13.84 6.47 10.19"}, {"state": "AlF₃", "formula": "AlF₃", "bonded_neighbours_Å": {"Al1": "F4 1.63, F3 1.63, F2 1.63"}, "bader_charges_e": {"Al1": 2.6, "F4": -0.87}}, {"state": "the surface without its Al atom and 3 F, with its other metal atoms free to change sites", "formula": "Al₃₁F₉₃", "other_starts_relaxed_by_dft_lie_higher_by_eV": [0.0, 0.1], "bonded_neighbours_Å": {"F88": "Al30 1.76, Al21 1.79", "F85": "Al16 1.80, Al30 1.84", "Al30": "F113 1.63, F88 1.76, F73 1.78, F85 1.84, F83 1.87", "F100": "Al24 1.64", "Al27": "F111 1.62, F108 1.68, F109 1.72, F107 1.72"}, "gap_eV": {"r²SCAN+rVV10": 6.77, "HSE06-D3(BJ)": 8.18}, "dipole_e_Å": 0.13}, {"state": "Sn(acac)₂", "formula": "SnC₁₀H₁₄O₄", "bonded_neighbours_Å": {"Sn1": "O8 2.15, O22 2.15, O2 2.26, O16 2.26"}, "bader_charges_e": {"Sn1": 1.45, "O22": -1.25}}, {"state": "SnF(acac)", "formula": "SnC₅H₇O₂F", "bonded_neighbours_Å": {"Sn1": "F2 1.96, O9 2.13, O3 2.13"}, "bader_charges_e": {"Sn1": 1.44, "F2": -0.76, "O9": -1.25}}]}, "run_times": ["r²SCAN+rVV10 relaxation in our DFT code, with the learned potential PET-MAD choosing the steps, 14 runs (124 to 154 atoms): 43 to 218 s each on 16 vCPUs (AMD EPYC, Intel Xeon).", "r²SCAN+rVV10 single point in our DFT code, with a search for lower electronic states, 14 runs (124 to 154 atoms): 50 to 165 s each on 16 vCPUs (AMD EPYC, AMD EPYC 9755, Intel Xeon).", "search for low forms with the learned potential PET-MAD and D3(BJ), 7 runs (124 to 154 atoms): 1,424 to 3,736 s each on 16 vCPUs (AMD EPYC, Intel Xeon).", "search for low forms with the learned potential PET-MAD and D3(BJ) (128 atoms): 2,065 s on 32 vCPUs (Intel Xeon).", "rev-vdW-DF2 single point in our DFT code, with a search for lower electronic states, 5 runs (124 to 154 atoms): 34 to 121 s each on 16 vCPUs (AMD EPYC, AMD EPYC 9755, Intel Xeon).", "RPBE single point in our DFT code, with a search for lower electronic states, 5 runs (124 to 154 atoms): 24 to 78 s each on 16 vCPUs (AMD EPYC, AMD EPYC 9755, Intel Xeon).", "HSE06-D3(BJ) single point in our DFT code, with a search for lower electronic states, 3 runs (124 to 128 atoms): 11 s each on one H200.", "ωB97M-V single point in our DFT code, with a search for lower electronic states, 3 runs (124 to 128 atoms): 23 to 42 s each on one H200.", "HSE06-D3(BJ) single point in our DFT code, with a search for lower electronic states, 2 runs (141 to 154 atoms): 218 to 827 s each on 16 vCPUs (AMD EPYC, Intel Xeon).", "ωB97M-V single point in our DFT code, with a search for lower electronic states, 2 runs (141 to 154 atoms): 842 to 3,041 s each on 16 vCPUs (AMD EPYC, Intel Xeon).", "search for a molecule's low forms with the learned potential OrbMol-v2, 6 runs (2 to 30 atoms): 16 to 932 s each on 8 vCPUs (AMD EPYC).", "r²SCAN+rVV10 relaxation of a molecule in our DFT code, with the learned potential OrbMol-v2 choosing the steps, 6 runs (2 to 30 atoms): 12 to 823 s each on 16 vCPUs (AMD EPYC).", "r²SCAN+rVV10 single point of a molecule in our DFT code, with a search for lower electronic states, 4 runs (2 to 16 atoms): 29 to 53 s each on 8 vCPUs (AMD EPYC).", "rev-vdW-DF2 single point of a molecule in our DFT code, with a search for lower electronic states, 4 runs (2 to 16 atoms): 18 to 34 s each on 8 vCPUs (AMD EPYC).", "RPBE single point of a molecule in our DFT code, with a search for lower electronic states, 4 runs (2 to 16 atoms): 9 to 20 s each on 8 vCPUs (AMD EPYC).", "HSE06-D3(BJ) single point of a molecule in our DFT code, with a search for lower electronic states, 4 runs (15 to 30 atoms): 13 to 19 s each on one H200.", "ωB97M-V single point of a molecule in our DFT code, with a search for lower electronic states, 4 runs (15 to 30 atoms): 21 to 32 s each on one H200.", "HSE06-D3(BJ) single point of a molecule in our DFT code, with a search for lower electronic states, 2 runs (2 to 4 atoms): 19 to 20 s each on 8 vCPUs (AMD EPYC).", "ωB97M-V single point of a molecule in our DFT code, with a search for lower electronic states, 2 runs (2 to 4 atoms): 63 to 66 s each on 8 vCPUs (AMD EPYC).", "r²SCAN+rVV10 single point of a molecule in our DFT code, with a search for lower electronic states, 2 runs (29 to 30 atoms): 47 to 77 s each on 16 vCPUs (AMD EPYC).", "rev-vdW-DF2 single point of a molecule in our DFT code, with a search for lower electronic states, 2 runs (29 to 30 atoms): 32 to 62 s each on 16 vCPUs (AMD EPYC).", "RPBE single point of a molecule in our DFT code, with a search for lower electronic states, 2 runs (29 to 30 atoms): 17 to 27 s each on 16 vCPUs (AMD EPYC).", "r²SCAN+rVV10 single point of the bulk crystal in our DFT code, with a search for lower electronic states (8 atoms): 4 s on 16 vCPUs (AMD EPYC).", "rev-vdW-DF2 single point of the bulk crystal in our DFT code, with a search for lower electronic states (8 atoms): 4 s on 16 vCPUs (AMD EPYC).", "RPBE single point of the bulk crystal in our DFT code, with a search for lower electronic states (8 atoms): 3 s on 16 vCPUs (AMD EPYC).", "HSE06-D3(BJ) single point of the bulk crystal in our DFT code, with a search for lower electronic states (8 atoms): 42 s on 16 vCPUs (AMD EPYC).", "ωB97M-V single point of the bulk crystal in our DFT code, with a search for lower electronic states (8 atoms): 23 s on one H200."]}